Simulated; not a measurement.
{"formula": "SrCaZnGe", "space_group": "F-43m", "property": "band gap", "method": {"name": "HSE06, without phonons or spin–orbit coupling, but for the values that name the coupling", "program": "dft", "known_error": "In our tests on 27 semiconductors to which it gave under 1 eV, HSE06 missed the measured gap by 0.2 eV on average."}, "notes": ["HSE06's band edges were sought on its k-mesh, at points where the ground state's bands lie at or near their edges, and where its own levels pointed to a narrower gap. So a place that symmetry doesn't fix is usually taken from those bands, and is only rough.", "The change that spin–orbit coupling makes to the gap is from HSE06 made self-consistent with it.", "Coordinates of k are in the reciprocal axes of the conventional cell."], "caution": "Some of these results are doubtful; see the notes after them.", "values": {"band_gap_eV": 0.1, "gap_type": "indirect", "valence_top_at": "near k = (0.4, 0.4, 0.4)", "conduction_bottom_at": "near k = (0.37, 0.02, 0.01)", "least_direct_gap_eV": 0.29, "least_direct_gap_at": "L", "band_gap_with_spin_orbit_eV": 0.1, "least_direct_gap_with_spin_orbit_eV": 0.25}, "structure": {"cell": {"a": 7.479}, "sites": [["Sr", "4a", 0, 0, 0], ["Ca", "4b", 0.5, 0.5, 0.5], ["Zn", "4c", 0.25, 0.25, 0.25], ["Ge", "4d", 0.75, 0.75, 0.75]], "relaxed_in": "r²SCAN", "starting_structure": "a calculated one from the Alexandria database"}, "ground_state": {"method": "r²SCAN", "program": "dft", "energy_above_hull_meV_per_atom": 136, "band_gap_eV": 0.0, "magnetic_order": "none"}, "notes_on_the_results": {"notes": ["In so narrow a gap the coupling may have inverted the bands, which this calculation doesn't check.", "The remaining notes are on the crystal's structure and ground state.", "The ground state's bands, in r²SCAN, touch or overlap only slightly, and that functional can close a real gap."]}, "run_times": {"this_property": ["HSE06 single point with band energies, 4 runs (4 atoms, 5×5×5 k-mesh): from 11 s (bands at 7 k-points) to 13 s (bands at 3 k-points) on 16 vCPUs (AMD EPYC), summing to 49 s.", "r²SCAN+SOC single point with band energies (4 atoms, 7×7×7 k-mesh, with a search for the band edges over many further k-points): 7 s on 16 vCPUs (AMD EPYC).", "HSE06+SOC single point with band energies, 4 runs (4 atoms, 5×5×5 k-mesh): from 53 s (bands at 3 k-points) to 71 s (bands at 7 k-points) on 16 vCPUs (AMD EPYC), summing to 4.2 min.", "Together these used 82 vCPU-minutes."]}}